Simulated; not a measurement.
{"formula": "EuIn2As2", "space_group": "P6_3/mmc", "property": "relaxed structure and ground state", "method": {"name": "LAK", "program": "VASP 6.6.1", "in_general": "The crystal is relaxed with density functional theory in VASP, a plane-wave PAW code, using LAK, a meta-GGA functional, with spin. DFT starts from a learned potential's guess (PET-MAD or PET-OMat) where that lies near the starting structure, and from the starting structure too where the guess goes far. A few collinear magnetic orders are tried wherever a moment survives, and the relaxation keeps the starting symmetry unless such an order lowers it. All this is at 0 K, for perfectly ordered crystals, without zero-point energy, spin–orbit coupling, a Hubbard U or long-range dispersion forces. VASP gives the energies, forces and stresses, and our own optimiser moves the atoms and the cell, with the stress corrected for the finite cutoff."}, "caution": "Some of these results are doubtful; see the notes after them.", "structure": {"cell": {"a": 4.309, "c": 18.294}, "sites": [["Eu", "2a", 0, 0, 0], ["In", "4f", "1/3", "2/3", 0.1715], ["As", "4f", "1/3", "2/3", 0.6058]], "relaxed_in": "LAK", "starting_structure": "a measured one from the Crystallography Open Database", "before_relaxation": {"space_group": "P6_3/mmc", "cell": {"a": 4.207, "c": 17.889}, "sites": [["Eu", "2a", 0, 0, 0], ["In", "4f", "1/3", "2/3", 0.1727], ["As", "4f", "1/3", "2/3", 0.6075]]}}, "values": {"volume_Å3_per_atom": 29.42, "density_g_per_cm3": 6.0, "formation_energy_eV_per_atom": -0.757, "band_gap_eV": 0.0, "magnetic_order": "ferromagnetic", "net_spin_moment_μB_per_formula_unit": 7.0, "largest_atomic_spin_moment_μB": 6.9}, "measured": ["Measured at 90 K: a = 4.207 Å and c = 17.889 Å (Goforth et al., Inorganic Chemistry, 2008; COD 4306483). The relaxed volume is 7.3% larger. In the measured cell, the relaxed fractional coordinates put every atom within 0.03 Å of its measured place."], "notes_on_the_results": {"notes": ["Relaxed EuIn₂As₂: space group P6_3/mmc, 10 atoms in the primitive cell, 29.42 Å³ per atom, 6.00 g/cm³", "Neighbours: Eu has 6 As at 3.15 Å [EuAs₆ octahedron, angles 86 to 94°]. In has 3 As at 2.76 Å and 1 In at 2.87 Å [InAs₃, with angles of 102°]. As has 3 In at 2.76 Å and 3 Eu at 3.15 Å.", "Formation energy: −0.757 eV per atom, from hcp Eu (space group P6_3/mmc, ferromagnetic in LAK; LAK puts this form 55 meV per atom lower than bcc Eu), tetragonal In (space group I4/mmm) and grey As (space group R-3m).", "Magnetism: undecided, since the lowest states are too close to rank with confidence. One has opposed spins and no net moment, and the results here are for another, which is ferromagnetic, with a net moment of 7.00 μB per formula unit (μ₀M = 0.554 T). The moments within atomic spheres, whose radii are about 0.4 of each atom's shortest bond and so grow with it, are Eu 6.90, As −0.03 μB.", "This is the lowest state found from six collinear starts (two more did not converge). On the structure relaxed from parallel spins, rougher runs with fewer k-points give the states these energies in meV per Eu, by the share of Eu–Eu pairs that are opposed: none at 4.31 Å and all at 9.15 Å, −1.2; none at 4.31 Å and half at 9.15 Å, 0.0; parallel, 0; 2/3 at 4.31 Å and all at 9.15 Å, +11.1. With the full k-points, and relaxed only where that promised a gain, the best other state lies 2.2 meV per Eu higher. The list leaves out further states, from +11.9 up.", "Band gap (LAK): none, as the valence and conduction bands overlap, by at least 0.22 eV. The density of states at the Fermi level, averaged over about 0.1 eV, is 0.02 per eV per atom. Its spin polarisation is 90%, in favour of the majority spin. It isn't a half-metal: the minority spin has a gap of 0.35 eV, but the Fermi level lies 0.17 eV above it. But LAK puts europium's filled 4f states too high, which often closes a gap, and makes what is said of the two spins unreliable. The electrons here nearly fill whole bands, so the real crystal may well be a semiconductor."], "on_the_method": {"caveats": ["The density of states at the Fermi level, averaged over about 0.1 eV, is 0.02 per eV per atom. Its spin polarisation is 90%, in favour of the majority spin. It isn't a half-metal: the minority spin has a gap of 0.35 eV, but the Fermi level lies 0.17 eV above it. But LAK puts europium's filled 4f states too high, which often closes a gap, and makes what is said of the two spins unreliable."]}}, "run_times": {"this_calculation": ["VASP, LAK single point, 3 runs (10 atoms, spin-polarised, light settings): from 35 min (25 k-points) to 54 min (128 k-points) on 4 vCPUs (AMD EPYC), summing to 2.3 h.", "VASP, LAK single point, 6 runs (spin-polarised): from 26 min (10 atoms, 243 k-points) to 4.4 h (20 atoms, 64 k-points, light settings) on 16 vCPUs, summing to 14 h.", "The learned potential PET-OMat, finite-difference Hessian to precondition DFT's relaxation (10 atoms): 12 s on 4 vCPUs (Intel Xeon).", "VASP, LAK relaxation (10 atoms, 98 k-points, spin-polarised, 5 steps): 60 min on 16 vCPUs (AMD EPYC).", "VASP, LAK single point, unfinished, 2 runs (40 atoms, 32 k-points, spin-polarised, light settings): 6.0 h each on 16 vCPUs.", "VASP, LAK single point with band energies (10 atoms, 243 k-points, bands at 214 k-points, spin-polarised): 55 min on 16 vCPUs (Intel Xeon).", "Together these used 463 vCPU-hours."]}}